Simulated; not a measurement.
{"material": "amorphous SiO₂/largely crystalline HfO₂ with an oxide layer of 75% Ba and 25% Yb", "family": "dipole layers between amorphous silica and largely crystalline hafnia", "design": {"dopant": "Yb", "codopant": "Ba", "share": 75}, "added_cations_1e14_per_cm2": {"Ba": 5.44, "Yb": 1.81}, "method": "Learned potentials made this structure. NEP89 quenched the two films, and PET-MAD relaxed them, and then, with every mass set to 25 u, melted the middle of the stack at 5000 K, held it at 3200 K for 4.5 ps, cooled it to 1400 K in 9 ps and then to 100 K, and relaxed it. r²SCAN in VASP at 420 eV (PAW, Γ point, dipole correction) then relaxed it for up to 12 steps, towards 0.12 eV/Å. Atoms tagged 0 stayed where the potentials put them, and those tagged 2 moved as one body. A threshold shift is the vacuum step of a blank, which is the same stack with a layer of HfO₂, less this stack's. The learned potential is poor for open 4f shells, so it melted Lu in place of Yb, and only the DFT relaxation tells the two apart. There Yb is trivalent, with its 4f electrons held in the core, so their levels are left out of the gap. Our DFT code has no PAW file of Eu, Gd or Yb with 4f in the core, so VASP calculated these cells. The undoped ones are our DFT code's.", "check_against_measurements": "This method missed its check: for six elements, differences between mean shifts were 0.32 V off, where 0.25 was allowed and predicting no change gives 0.44. That supports a large change's direction, and not its size. The other quantities are unchecked. No measured shift was compared for Ba. No measured shift was compared for Yb.", "limits": "There is no silicon channel, gate metal or fixed charge, and the layer was put at the interface by hand. The potentials have no explicit long-range electrostatics. PET-MAD's energies favour large dipoles more than r²SCAN's do, so it probably exaggerates differences between layers. The slab's free faces can set its gap. The melt's height is fixed by an assumed volume for each oxide, which the added thickness mostly repeats.", "note": "This is one small glass. Its step scatters from glass to glass by 0.6 to 1.2 V, depending on the layer, so only the mean of many is a prediction. A state's shares are of its weight inside VASP's PAW spheres, and another division would give other shares.", "zero_of_the_shifts": "The blank only adds HfO₂ to HfO₂, which should shift nothing, yet its vacuum step lies 0.26 ± 0.05 V from that of the stack with no layer, for an unknown cause. So the zero of these shifts is unsure by about that much, and those from the blank were mostly more negative than the measured ones.", "threshold_shift_of_all_cells_V": {"mean": -1.179, "standard_error": 0.086, "cells": 127, "mean_from_the_stack_with_no_layer": -0.911}, "r2SCAN": {"vacuum_step_hafnia_less_silica_eV": -0.35, "slab_gap_eV": 4.151, "highest_filled_state_shares": {"O": 0.95, "Si": 0.0, "Hf": 0.05, "Ba": 0.0, "Yb": 0.0}, "lowest_empty_state_shares": {"O": 0.42, "Si": 0.11, "Hf": 0.14, "Ba": 0.17, "Yb": 0.16}, "threshold_shift_V": -1.195, "largest_force_left_eV_per_angstrom": 0.055, "dopants": {"Ba": {"effective_coordination_number": 5.11, "oxygen_bond_angstrom": 2.702, "share_of_its_oxygens_on_Si": 0.76, "share_of_its_oxygens_on_Hf": 0.44}, "Yb": {"effective_coordination_number": 5.39, "oxygen_bond_angstrom": 2.223, "share_of_its_oxygens_on_Si": 0.83, "share_of_its_oxygens_on_Hf": 0.33}}, "Si_O_Si_bridges": 39, "oxygens_on_one_Si": 18, "O_O_bonds": 0}, "structure_from_the_learned_potentials": {"cell_angstrom": [10.5, 10.5, 30.0], "elements": "O Si Si Si O O O Si O O O O O O O Si O O Si Si O O Si O O Si O O Si O Si O Si O Si O O O Si O O O O O Si Si O O O Si O O O O Si O O Si O O O O O Si O Si O Si Si Si O O O O O Hf O Hf O O Hf Hf Hf Hf Hf O O O Hf O O O O Hf O Hf O O O O O O O O O O O O O Hf O Hf Hf O Hf Hf O O O O Hf Hf O O O Hf O O Hf O Hf Hf Hf O O O Hf O O O O Hf O O O Ba Ba Yb O O O Ba Yb Ba Ba O O O O Ba O", "tags": "11101010011010101100010010001110100001111110111101101010100001010011101011112111111121212122222122121222122212212221111121112221112222112212212111111111111111111", "positions_angstrom": [[8.438, 6.486, 17.114], [7.148, 8.331, 10.497], [9.981, 6.542, 16.339], [6.634, 8.382, 7.673], [4.907, 10.058, 13.237], [3.826, 2.789, 8.988], [6.831, 9.363, 11.68], [9.465, 2.589, 8.441], [0.504, 2.255, 7.977], [6.672, 0.228, 18.838], [9.937, 5.691, 10.878], [0.215, 10.23, 7.935], [6.231, 6.986, 10.536], [9.564, 5.928, 6.254], [3.523, 8.945, 11.011], [0.152, 10.073, 6.299], [0.478, 3.392, 11.436], [3.022, 3.044, 11.586], [8.408, 1.641, 6.004], [4.251, 2.934, 7.449], [5.741, 6.997, 7.675], [2.392, 9.47, 13.481], [5.97, 5.375, 7.596], [7.142, 5.053, 6.532], [6.612, 4.954, 11.985], [5.689, 0.572, 6.266], [8.088, 7.968, 7.13], [10.138, 7.206, 8.564], [0.111, 1.864, 11.047], [1.913, 5.298, 12.332], [6.004, 5.376, 10.52], [8.391, 1.663, 7.639], [4.172, 3.33, 10.466], [6.766, 9.087, 9.116], [2.854, 0.858, 6.312], [1.548, 0.157, 5.64], [4.211, 0.313, 5.596], [1.181, 0.999, 10.173], [10.099, 7.192, 10.188], [2.14, 3.368, 14.234], [4.377, 5.076, 10.524], [5.905, 5.934, 14.461], [1.784, 5.358, 9.804], [4.683, 4.481, 7.149], [5.923, 4.608, 13.458], [5.162, 7.368, 14.192], [8.299, 1.259, 16.86], [9.328, 2.161, 10.006], [3.076, 2.492, 6.387], [2.8, 3.963, 12.923], [8.729, 7.988, 10.649], [6.43, 4.784, 9.032], [0.88, 7.831, 10.919], [9.149, 4.119, 8.045], [6.944, 0.424, 17.225], [2.651, 0.53, 7.922], [6.558, 8.239, 14.07], [9.586, 7.378, 7.031], [9.504, 0.503, 5.606], [8.792, 3.213, 5.606], [6.974, 1.133, 5.416], [5.556, 2.763, 10.906], [6.045, 9.573, 6.761], [3.66, 9.171, 12.57], [5.433, 1.809, 7.303], [8.686, 4.574, 6.551], [10.119, 1.171, 12.378], [6.518, 9.671, 13.26], [0.863, 4.896, 11.006], [1.196, 0.878, 8.556], [4.292, 4.482, 13.347], [10.424, 8.464, 6.134], [8.433, 3.07, 20.838], [0.393, 0.222, 15.73], [0.232, 2.957, 18.708], [8.418, 6.864, 19.211], [10.15, 1.288, 22.769], [3.173, 3.971, 20.416], [4.933, 7.91, 20.909], [5.43, 0.906, 16.849], [1.483, 1.424, 19.223], [10.286, 3.864, 20.396], [10.108, 9.491, 20.41], [6.702, 9.396, 20.454], [6.65, 5.067, 24.158], [1.502, 5.108, 20.718], [4.902, 9.019, 24.522], [4.876, 10.42, 20.543], [4.902, 7.651, 23.052], [3.192, 7.837, 18.952], [3.146, 3.817, 22.572], [6.65, 6.535, 22.763], [10.154, 3.816, 22.575], [10.15, 5.066, 24.16], [3.148, 1.288, 22.766], [4.838, 1.347, 19.044], [4.897, 3.77, 24.522], [1.403, 9.016, 24.524], [9.75, 8.384, 18.678], [10.149, 6.536, 22.767], [6.557, 7.968, 18.816], [1.402, 3.769, 24.534], [1.399, 0.959, 24.584], [8.4, 0.962, 24.583], [0.844, 6.458, 17.301], [8.396, 6.214, 24.581], [6.657, 3.815, 22.574], [4.901, 0.96, 24.576], [7.08, 5.416, 19.483], [4.901, 2.401, 23.051], [6.658, 9.064, 22.569], [9.637, 9.907, 16.961], [1.399, 7.651, 23.049], [1.399, 6.212, 24.582], [8.401, 7.653, 23.05], [1.444, 6.552, 19.281], [6.138, 2.894, 18.718], [9.949, 5.661, 19.519], [1.451, 2.588, 20.935], [1.301, 7.927, 20.793], [10.15, 10.313, 24.155], [3.157, 9.274, 20.391], [7.512, 9.468, 16.693], [4.84, 2.537, 20.901], [3.152, 6.536, 22.767], [6.652, 10.316, 24.154], [10.152, 9.065, 22.568], [8.419, 10.398, 20.731], [6.549, 3.775, 20.451], [10.48, 0.209, 18.606], [1.399, 2.404, 23.058], [8.402, 2.405, 23.056], [3.149, 10.312, 24.154], [8.405, 3.77, 24.533], [5.385, 5.97, 17.392], [8.348, 7.869, 20.928], [3.149, 5.065, 24.158], [6.654, 1.287, 22.764], [7.572, 0.184, 13.8], [4.902, 6.213, 24.584], [8.404, 9.019, 24.525], [4.897, 6.542, 19.274], [3.149, 9.064, 22.567], [6.756, 3.483, 14.176], [4.154, 7.496, 12.933], [10.293, 2.626, 14.844], [3.068, 5.27, 16.261], [2.858, 6.904, 10.894], [3.17, 2.647, 18.831], [9.944, 8.094, 15.767], [3.096, 5.375, 18.826], [7.366, 3.918, 16.786], [6.564, 7.562, 16.626], [10.355, 9.218, 13.261], [3.158, 10.204, 15.885], [4.509, 7.842, 15.575], [3.098, 0.127, 18.66], [1.441, 10.465, 20.682], [4.859, 5.086, 20.662], [7.485, 2.022, 12.029], [9.959, 5.219, 15.434]]}, "structure_after_r2SCAN": {"cell_angstrom": [10.5, 10.5, 30.0], "elements": "O Si Si Si O O O Si O O O O O O O Si O O Si Si O O Si O O Si O O Si O Si O Si O Si O O O Si O O O O O Si Si O O O Si O O O O Si O O Si O O O O O Si O Si O Si Si Si O O O O O Hf O Hf O O Hf Hf Hf Hf Hf O O O Hf O O O O Hf O Hf O O O O O O O O O O O O O Hf O Hf Hf O Hf Hf O O O O Hf Hf O O O Hf O O Hf O Hf Hf Hf O O O Hf O O O O Hf O O O Ba Ba Yb O O O Ba Yb Ba Ba O O O O Ba O", "tags": "11101010011010101100010010001110100001111110111101101010100001010011101011112111111121212122222122121222122212212221111121112221112222112212212111111111111111111", "positions_angstrom": [[8.43, 6.071, 17.004], [7.146, 8.312, 10.493], [9.962, 6.204, 16.242], [6.634, 8.382, 7.673], [4.9, 10.001, 13.198], [3.826, 2.789, 8.988], [6.855, 9.383, 11.651], [9.465, 2.589, 8.441], [0.504, 2.255, 7.977], [6.601, -0.258, 18.753], [9.929, 5.65, 10.854], [0.215, 10.23, 7.935], [6.247, 6.96, 10.53], [9.564, 5.928, 6.254], [3.553, 8.9, 10.963], [0.152, 10.073, 6.299], [0.5, 3.339, 11.408], [3.061, 2.993, 11.557], [8.408, 1.641, 6.004], [4.251, 2.934, 7.449], [5.741, 6.997, 7.675], [2.375, 9.404, 13.421], [5.97, 5.375, 7.596], [7.142, 5.053, 6.532], [6.606, 4.979, 12.016], [5.689, 0.572, 6.266], [8.088, 7.968, 7.13], [10.138, 7.206, 8.564], [0.089, 1.821, 11.046], [1.9, 5.234, 12.324], [6.009, 5.336, 10.535], [8.391, 1.663, 7.639], [4.18, 3.366, 10.443], [6.766, 9.087, 9.116], [2.854, 0.858, 6.312], [1.548, 0.157, 5.64], [4.211, 0.313, 5.596], [1.165, 0.968, 10.169], [10.09, 7.16, 10.186], [2.141, 3.224, 14.18], [4.36, 5.103, 10.503], [5.916, 5.859, 14.443], [1.78, 5.316, 9.798], [4.683, 4.481, 7.149], [5.893, 4.541, 13.441], [5.161, 7.29, 14.138], [8.289, 0.864, 16.877], [9.317, 2.145, 9.999], [3.076, 2.492, 6.387], [2.783, 3.89, 12.898], [8.726, 7.964, 10.63], [6.43, 4.784, 9.032], [0.878, 7.776, 10.926], [9.149, 4.119, 8.045], [6.916, 0.027, 17.162], [2.651, 0.53, 7.922], [6.548, 8.137, 13.936], [9.586, 7.378, 7.031], [9.504, 0.503, 5.606], [8.792, 3.213, 5.606], [6.974, 1.133, 5.416], [5.628, 2.929, 10.842], [6.045, 9.573, 6.761], [3.656, 9.122, 12.527], [5.433, 1.809, 7.303], [8.686, 4.574, 6.551], [10.078, 1.111, 12.363], [6.512, 9.614, 13.243], [0.854, 4.853, 11.0], [1.196, 0.878, 8.556], [4.257, 4.468, 13.325], [10.424, 8.464, 6.134], [8.416, 2.638, 20.722], [0.347, -0.102, 15.684], [0.251, 2.496, 18.621], [8.408, 6.406, 19.109], [10.13, 0.808, 22.654], [3.153, 3.511, 20.324], [4.918, 7.429, 20.801], [5.427, 0.566, 16.773], [1.48, 0.958, 19.165], [10.27, 3.401, 20.295], [10.082, 9.027, 20.318], [6.679, 8.916, 20.362], [6.63, 4.587, 24.043], [1.482, 4.635, 20.622], [4.882, 8.539, 24.407], [4.857, 9.941, 20.487], [4.882, 7.171, 22.937], [3.174, 7.356, 18.876], [3.126, 3.337, 22.457], [6.63, 6.055, 22.648], [10.134, 3.336, 22.46], [10.13, 4.586, 24.046], [3.128, 0.808, 22.652], [4.825, 0.89, 19.02], [4.877, 3.29, 24.408], [1.383, 8.536, 24.409], [9.627, 7.986, 18.577], [10.129, 6.056, 22.653], [6.541, 7.504, 18.728], [1.382, 3.289, 24.42], [1.379, 0.478, 24.47], [8.38, 0.482, 24.468], [0.795, 6.101, 17.25], [8.376, 5.734, 24.466], [6.637, 3.334, 22.46], [4.881, 0.48, 24.462], [7.035, 4.968, 19.346], [4.881, 1.921, 22.936], [6.638, 8.584, 22.454], [9.597, 9.545, 16.906], [1.379, 7.17, 22.934], [1.379, 5.732, 24.467], [8.381, 7.173, 22.935], [1.437, 6.074, 19.211], [6.131, 2.426, 18.661], [9.925, 5.198, 19.431], [1.426, 2.126, 20.844], [1.269, 7.46, 20.682], [10.13, 9.833, 24.04], [3.138, 8.808, 20.301], [7.479, 9.086, 16.588], [4.836, 2.077, 20.809], [3.132, 6.056, 22.652], [6.632, 9.836, 24.039], [10.132, 8.585, 22.453], [8.391, 9.92, 20.625], [6.537, 3.341, 20.358], [10.492, -0.248, 18.543], [1.379, 1.923, 22.943], [8.382, 1.925, 22.941], [3.129, 9.832, 24.039], [8.385, 3.29, 24.418], [5.328, 5.575, 17.269], [8.326, 7.385, 20.828], [3.129, 4.585, 24.044], [6.634, 0.807, 22.649], [7.538, 0.131, 13.833], [4.882, 5.733, 24.47], [8.384, 8.539, 24.41], [4.881, 6.074, 19.193], [3.129, 8.584, 22.452], [6.655, 3.338, 14.112], [4.128, 7.439, 12.897], [10.326, 2.372, 14.859], [3.026, 5.118, 16.136], [2.857, 6.868, 10.87], [3.16, 2.164, 18.774], [9.925, 7.764, 15.704], [3.082, 4.908, 18.735], [7.232, 3.505, 16.733], [6.553, 7.163, 16.569], [10.341, 9.088, 13.275], [3.147, 10.011, 15.853], [4.531, 7.715, 15.547], [3.102, -0.342, 18.605], [1.432, 9.993, 20.604], [4.837, 4.615, 20.561], [7.444, 1.909, 12.008], [10.016, 4.934, 15.268]]}, "run_times": ["melt and quench of 2 cells with the learned potential PET-MAD, 64 runs (161 atoms): 2,278 to 5,481 s each on 4 vCPUs (AMD EPYC, Intel Xeon).", "r²SCAN relaxation in VASP, 127 runs (161 atoms): 1,347 to 9,140 s each on 16 vCPUs (AMD EPYC, Intel Xeon).", "HSE06 single point in VASP, 4 runs (161 atoms): 1,898 to 2,344 s each on 16 vCPUs (AMD EPYC)."]}